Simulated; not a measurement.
{"formula": "AgCuF6", "space_group": "R-3", "property": "band gap and magnetic moments under pressure", "method": {"name": "r²SCAN, from cells of slightly less and more volume with the shape and atoms relaxed, at 0 K", "program": "dft", "known_error": "In our tests of r²SCAN on nine mostly stiff crystals without moments, the gap's dE/d ln V was on average 1.0 eV from the measured one and its dE/dP 7 meV per GPa, though a soft crystal's error per GPa can be many times that, and those tests say nothing of a magnet's slopes."}, "notes": ["The remaining notes are on the crystal's structure and ground state.", "r²SCAN can choose the wrong magnetic order, or give one to a crystal that really has none."], "caution": "Some of these results are doubtful; see the notes after them.", "structure": {"cell": {"a": 5.027, "c": 13.683}, "sites": [["Ag", "3a", 0, 0, 0], ["Cu", "3b", 0, 0, 0.5], ["F", "18f", 0.018, 0.3742, 0.246]], "relaxed_in": "r²SCAN", "starting_structure": "a calculated one from the Alexandria database"}, "values": {"gap_slope_with_pressure_meV_per_GPa": 29.4, "gap_slope_with_log_volume_eV": -0.81, "least_direct_gap_slope_with_log_volume_eV": -0.28, "log_moment_slope_with_log_volume": -0.61, "hydrostatic_bulk_modulus_GPa": 27.7}, "ground_state": {"method": "r²SCAN", "program": "dft", "energy_above_hull_meV_per_atom": 1, "band_gap_eV": 1.02, "magnetic_order": "ferrimagnetic"}, "notes_on_the_results": {"notes": ["With 2% less and more volume (steps of 0.02 in ln V), and the shape and atoms relaxed, in the same magnetic order, the pressure changes by +0.57 and −0.54 GPa, which is a bulk modulus of 27.7 GPa. Each 1% of volume changes a by 0.54% and c by −0.08%.", "The r²SCAN gap changes by +16 meV when squeezed and by −17 meV when stretched, so dE/d ln V is −0.81 eV and dE/dP is 29.4 meV per GPa.", "The least direct gap changes by +5 meV when squeezed and by −6 meV when stretched, so its dE/d ln V is −0.28 eV and its dE/dP is 10.1 meV per GPa.", "The integral of the spin density's size, which is 0.36 μB per atom, changes by +1.19% when squeezed and by −1.26% when stretched, so d ln m/d ln V is −0.61.", "A slope of under 1 eV in the volume is within the method's error, so even its sign is unsure.", "The remaining notes are on the crystal's structure and ground state.", "Without a U, the gap in r²SCAN of a compound with moments on an open d shell can be several times too narrow."]}, "run_times": {"this_property": ["r²SCAN relaxation in a fixed cell, 5 runs (8 atoms, 432 k-points, spin-polarised): from 10 s (3 steps) to 14 s (4 steps) on 16 vCPUs (AMD EPYC), summing to 59 s.", "r²SCAN single point with band energies, 3 runs (8 atoms, 432 k-points, bands at 44 k-points, spin-polarised): 8 to 9 s each on 16 vCPUs (AMD EPYC), summing to 26 s.", "Together these used 23 vCPU-minutes."]}}